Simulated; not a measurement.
{"formula": "Ni3P", "space_group": "I-4", "property": "relaxed structure and ground state", "method": {"name": "HSEsol", "program": "dft", "in_general": "The crystal is relaxed with density functional theory in a plane-wave PAW code, using HSEsol, a hybrid of PBEsol with a quarter of exact exchange at short range, with spin. DFT starts from a learned potential's guess (PET-MAD or PET-OMat) where that lies near the starting structure, and from the starting structure too where the guess goes far. A few collinear magnetic orders are tried wherever a moment survives, and the relaxation keeps the starting symmetry unless such an order lowers it. All this is at 0 K, for perfectly ordered crystals, without zero-point energy, spin–orbit coupling, a Hubbard U or long-range dispersion forces. Here r²SCAN relaxes each crystal first and searches its magnetic orders. HSEsol then relaxes it again on a coarser k-mesh, and its energy is corrected to the usual mesh by the change that r²SCAN shows between the two. In HSE06, where we tested it, that leaves an error of about 2 meV per atom in an insulator, and up to 20 in a metal. Where both functionals give a crystal no moments and a gap of over 0.15 eV, and r²SCAN shows that the coarser mesh displaces its structure, that is corrected in the same way.", "caveats": ["Elemental Ni's magnetic order and energy are in doubt, since its d orbitals have several states. In our tests in HSE06, a ferromagnet of lower symmetry lay 0.05 eV per atom below the cubic one that was compared.", "In a magnetic alloy or element, HSEsol has several states of the d orbitals, and one of lower symmetry may lie below this one. In our tests in HSE06 one did in four of eight such metals, by 0.04 to 0.21 eV per atom.", "HSEsol keeps HSE06's screening length, which HSE06's authors chose partly by its agreement with 13 solids' measured band gaps."]}, "notes": ["In a magnetic alloy or element, HSEsol has several states of the d orbitals, and one of lower symmetry may lie below this one. In our tests in HSE06 one did in four of eight such metals, by 0.04 to 0.21 eV per atom.", "HSEsol began from r²SCAN's result, and ran on a coarser k-mesh. Its energy is corrected to the usual mesh by the change that r²SCAN shows between the two, which in a metal leaves it uncertain by 5 to 20 meV per atom.", "Elemental Ni's magnetic order and energy are in doubt, since its d orbitals have several states. In our tests in HSE06, a ferromagnet of lower symmetry lay 0.05 eV per atom below the cubic one that was compared."], "caution": "Some of these results are doubtful; see the notes after them.", "values": {"volume_Å3_per_atom": 10.47, "density_g_per_cm3": 8.21, "formation_energy_eV_per_atom": -0.548, "band_gap_eV": 0.0, "magnetic_order": "ferromagnetic", "net_spin_moment_μB_per_formula_unit": 0.8, "largest_atomic_spin_moment_μB": 0.77}, "structure": {"cell": {"a": 8.886, "c": 4.243}, "sites": [["Ni", "8g", 0.0314, 0.1342, 0.233], ["Ni", "8g", 0.0761, 0.61, 0.012], ["Ni", "8g", 0.1687, 0.7197, 0.5074], ["P", "8g", 0.0498, 0.2097, 0.7309]], "relaxed_in": "HSEsol", "starting_structure": "a measured one from the Crystallography Open Database", "before_relaxation": {"space_group": "I-4", "cell": {"a": 8.95, "c": 4.385}, "sites": [["Ni", "8g", 0.031, 0.1349, 0.222], ["Ni", "8g", 0.0783, 0.6132, 0.002], ["Ni", "8g", 0.1677, 0.7201, 0.5], ["P", "8g", 0.0458, 0.2131, 0.73]]}}, "measured": ["Measured at an unlisted temperature: a = 8.950 Å and c = 4.385 Å (Skála and Drábek, Mineralogical Magazine, 2003; COD 9011823). The relaxed volume is 4.6% smaller. In the measured cell, the relaxed fractional coordinates put every atom within 0.06 Å of its measured place."], "notes_on_the_results": {"notes": ["Relaxed Ni₃P: space group I-4, 16 atoms in the primitive cell, 10.47 Å³ per atom, 8.21 g/cm³", "Neighbours: Ni1 has 4 P (1 at 2.22, 1 at 2.24 and 2 at 2.28 Å) and 7 Ni at 2.45 to 2.64 Å. Ni2 has 2 P at 2.23 and 2.29 Å and 11 Ni at 2.38 to 2.79 Å. Ni3 has 3 P (1 at 2.16, 1 at 2.25 and 1 at 2.31 Å) and 10 Ni at 2.46 to 2.79 Å. P has 9 Ni at 2.16 to 2.31 Å.", "Formation energy: −0.548 eV per atom, from ferromagnetic fcc Ni (space group Fm-3m) and black P (space group Cmce; measured enthalpies start from red P or else from white P, which lies higher).", "Magnetism: ferromagnetic, with a net moment of 0.80 μB per formula unit (μ₀M = 0.223 T). The moments within atomic spheres, whose radii are about 0.4 of each atom's shortest bond and so grow with it, are Ni1 −0.04, Ni2 0.77, Ni3 0.15 μB. r²SCAN gives smaller moments or none. These came from a start with parallel high spins in HSEsol, which ended 18 meV per atom below its run from r²SCAN's state, before any atom moved. Opposed spins of that size weren't tried, so they may lie lower.", "r²SCAN had relaxed the crystal to 10.63 Å³ per atom.", "Band gap (HSEsol): none, so it is a metal. The run keeps the crystal's symmetry, so it would miss a gap that needs orbitals or charges to order."]}, "run_times": {"this_calculation": ["r²SCAN single point, 12 runs (16 atoms): from 9 s (81 k-points) to 3.5 min (648 k-points) on 4 vCPUs, summing to 11 min.", "r²SCAN single point, 5 runs: from 21 s (16 atoms, 648 k-points) to 97 s (32 atoms, 96 k-points, spin-polarised, light settings) on 16 vCPUs, summing to 4.3 min.", "r²SCAN single point (32 atoms, 96 k-points, spin-polarised, light settings): 5 s on one H100 GPU.", "r²SCAN relaxation (16 atoms, 320 k-points, 5 steps): 30 s on 16 vCPUs (AMD EPYC).", "HSEsol single point (16 atoms, 81 k-points): 2.1 min on 16 vCPUs (Intel Xeon).", "HSEsol single point, 2 runs (16 atoms, 81 k-points, spin-polarised): 23 to 39 min each on 32 vCPUs (Intel Xeon).", "HSEsol relaxation (16 atoms, 81 k-points, spin-polarised, 6 steps): 58 min on 32 vCPUs (Intel Xeon).", "HSEsol relaxation (16 atoms, 81 k-points, 6 steps): 6.7 min on 16 vCPUs (AMD EPYC).", "Together these used 69 vCPU-hours and 5 s of an H100."]}}